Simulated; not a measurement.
{"formula": "ScAuSn", "space_group": "F-43m", "property": "point defect", "of": {"defect": "Cr on Sc's site"}, "method": {"name": "r²SCAN supercell at one k-point, searched from several starting structures in PBEsol, corrected for its size, and set against HSE06's band edges", "program": "VASP 6.6.1, with our DFT code for the band edges and the permittivity, and pydefect 0.10.1 for the correction", "known_error": "Twenty-nine levels of Ti to Cu, nearly all in tetrahedral semiconductors, were 0.2 eV from measured ones on average, but both in gaps of over 3.5 eV were 0.8 too high; formation energies were 0.5 eV off for Schottky and Frenkel pairs, nearly all in halides, and a like calculation of neutral oxygen vacancies was 0.8 eV off."}, "notes": ["Where Cr has a partly filled d or f shell, its levels are less sure, since r²SCAN misplaces such a shell.", "The remaining notes are on the crystal's structure and ground state.", "In an intermetallic compound, boride, carbide or silicide of a transition metal, the gap in r²SCAN can be too wide as well as too narrow.", "With spin–orbit coupling a gap in r²SCAN is usually too narrow, so it needn't be nearer the real one than the gap without."], "caution": "Some of these results are doubtful; see the notes after them.", "values": {"host_band_gap_eV": 0.31, "stable_charges": [0, -1], "transition_levels": [{"charges": "0/-1", "above_valence_band_eV": 0.07, "below_conduction_band_eV": 0.24}], "formation_energy_with_fermi_level_at_valence_band_top_eV": {"+1": 1.07, "0": 0.84, "-1": 0.9}, "formation_energy_with_fermi_level_in_mid_gap_eV": 0.75, "growth_for_these_energies": {"favours_the_defect": "most", "chemical_potentials_from_elements_at_0_K_eV": {"Cr": 0.0, "Sc": -2.26}, "in_equilibrium_with": ["elemental Sn", "solid CrAu (structure by analogy)"]}, "unpaired_electrons": {"0": 3, "-1": 4}}, "structure": {"cell": {"a": 6.464}, "sites": [["Sc", "4a", 0, 0, 0], ["Au", "4c", 0.25, 0.25, 0.25], ["Sn", "4b", 0.5, 0.5, 0.5]], "relaxed_in": "r²SCAN", "starting_structure": "a measured one from the Crystallography Open Database"}, "ground_state": {"method": "r²SCAN", "program": "our DFT code", "energy_above_hull_meV_per_atom": 0, "magnetic_order": "none"}, "notes_on_the_results": {"notes": ["Charges from +3 to −3 were calculated, in a supercell of 48 atoms whose images lie 11.2 Å apart. There, at one mean-value k-point, away from Γ, VASP relaxed 38 defect structures with PBEsol, and then, with r²SCAN, the best at each charge that the defect held. A relaxation stops, often at its first step in the second functional, once it is predicted to gain under 4 meV more in the first or 8 meV in the second, and that gain is counted. One that runs out of steps may have up to 50 meV left. The size correction (after Kumagai and Oba) uses a static permittivity of 19.9.", "Aligned by the mean electrostatic potential, HSE06's valence-band top lies 0.01 eV below r²SCAN's, and its conduction-band bottom 0.07 eV above r²SCAN's, whose gap is 0.23 eV with the supercell's settings. These values leave out spin–orbit coupling, which narrows the ground state's gap by 0.14 eV. Unless it is said below, a deep level stays put while those edges move, so its depth changes by that edge's shift.", "No positive state was found to be stable in the gap (though the crossing (+1/0) lies only 0.24 eV inside the valence band).", "At a charge of 0, with three unpaired electrons and 82% of the atoms' spin on one Cr, it has 4 Au at 2.77 Å and 6 Sn at 3.22 Å, where Sc had 4 Au at 2.80 Å and 6 Sn at 3.23 Å. At a charge of −1, with four unpaired electrons and 94% of the atoms' spin on one Cr, it has 4 Au at 2.81 Å and 6 Sn at 3.21 Å, where Sc had 4 Au at 2.80 Å and 6 Sn at 3.23 Å.", "These numbers aren't settled, and are only for information. With the Fermi level at the valence-band top, the formation energy came out at 1.26 eV at a charge of −2.", "With the Fermi level at the valence-band top, the formation energy is 3.64 eV at a charge of +3, 2.90 eV at +2 and 5.20 eV at −3. By these runs those charges are never stable, and in a larger cell the defect may not keep them.", "At a charge of +1, where it isn't stable, the last carriers may be the band's own, which only so small a cell holds near the defect. Only the nearest neighbours are listed, so longer bonds may be left out."]}, "run_times": {"this_property": ["Our DFT code, r²SCAN single point (3 atoms, 5×5×5 k-mesh): 7 s on 4 vCPUs (AMD EPYC).", "Our DFT code, HSE06 single point with band energies (3 atoms, 6×6×6 k-mesh, bands at 1 k-point): 11 s on 16 vCPUs (AMD EPYC).", "Our DFT code, r²SCAN single point with band energies (3 atoms, 7×7×7 k-mesh, bands at 4 k-points): 8 s on 4 vCPUs (AMD EPYC).", "Our DFT code, r²SCAN DFPT Γ-point phonons, permittivity and Born charges with their ground state (3 atoms, 7×7×7 k-mesh, further k-points of its own for the field's response): 19 s on 4 vCPUs (AMD EPYC).", "pydefect, finite-size charge corrections, 42 runs: 2 to 3 s each on 4 vCPUs, summing to 95 s.", "Its runs, timed or not, include those on the perfect crystal, and any on an element, but not those behind its hull of competing phases."]}}